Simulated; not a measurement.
{"formula": "Ni5SnB", "space_group": "P4/mmm", "property": "orbital make-up of the electronic states", "method": {"name": "r²SCAN, with Löwdin's projections of the states", "program": "our DFT code", "known_error": "In our tests on 61 crystals, our DFT code and VASP agreed within 0.05 eV on a centre and 1 point on a share nine times in ten, but another choice of orbitals often changes a share by 10 to 60% of itself, and typically moves a centre by 0.1 eV, or by 0.3 for an early metal's d and 0.7 for a metal's p."}, "notes": ["Our DFT code projects the states on free atoms' orbitals, made orthogonal by Löwdin's method, and our own script averages over energy, so counts and shares are approximate.", "A shell's centre is the mean energy of the middle 80% of its filled states, over all its element's atoms, and its marks are the means around their 10% and 90% points. Its count includes its share of the bonds, so a formally empty shell has one too.", "Energies are from the Fermi level, and states are counted down to −12 eV, or −17 for Sn 5s, Sn 5p and B 2p. A shell may have gaps between its marks, so its centre is a mean and needn't be a level. Weight in a distant band can pull a mark far out, and the centre too.", "Densities of states are of both spins, and are converged to about 5%, except beside narrow peaks and in dips. Those at the Fermi level are averaged over about 0.1 eV, so beside a steep edge they take in its tail.", "The rest of the states lies in shells that aren't named, such as most elements' outer s, or in no orbital, as between the atoms. Most metals' empty p shells aren't projected on, so their neighbours' counts and shares take in part of that weight.", "These states are calculated without spin–orbit coupling, which would split Sn 5p."], "caution": "The crystal's structure or ground state is in some doubt; see the notes after the results.", "structure": {"cell": {"a": 3.543, "c": 6.225}, "sites": [["Ni", "1a", 0, 0, 0], ["Ni", "4i", 0, 0.5, 0.3121], ["Sn", "1c", 0.5, 0.5, 0], ["B", "1b", 0, 0, 0.5]], "relaxed_in": "r²SCAN", "starting_structure": "a calculated one from the Alexandria database"}, "values": {"filled_shells": {"Ni 3d": {"electrons_per_atom": 8.9, "centre_eV": -1.82, "lower_mark_eV": -3.8, "upper_mark_eV": -0.5}, "Sn 5s": {"electrons_per_atom": 1.4, "centre_eV": -8.78, "lower_mark_eV": -10.9, "upper_mark_eV": -3.8}, "Sn 5p": {"electrons_per_atom": 3.0, "centre_eV": -4.52, "lower_mark_eV": -7.3, "upper_mark_eV": -1.9}, "B 2p": {"electrons_per_atom": 2.9, "centre_eV": -3.98, "lower_mark_eV": -5.9, "upper_mark_eV": -1.1}}, "states_at_the_fermi_level_per_eV_per_atom": 0.66, "mean_states_per_eV_per_atom_in_ranges_from_the_fermi_level": {"−1.5 to 0 eV": 1.99, "−0.3 to 0 eV": 1.05, "0 to 0.3 eV": 0.39, "0 to 1.5 eV": 0.35}, "shares_at_the_fermi_level_percent": {"Ni 3d": 84, "B 2p": 5, "Sn 5p": 3, "Sn 5s": 2, "the rest": 6}, "states_at_the_fermi_level_per_eV_per_atom_of_its_element": {"Ni 3d": 0.78, "Sn 5s": 0.092, "Sn 5p": 0.14, "B 2p": 0.23}}, "ground_state": {"method": "r²SCAN", "program": "our DFT code", "energy_above_hull_meV_per_atom": 97, "magnetic_order": "ferromagnetic", "kind_of_order_is_decided_in_this_method": false}, "notes_on_the_results": {"notes": ["Within 1.5 eV of the Fermi level the density of states, per eV and atom and averaged over about 0.1 eV, is highest (2.66) at −1.15 eV. It stays above half of that from −2.88 to −0.43 eV, which reaches beyond those 1.5 eV. Within 1.5 eV of the Fermi level it is lowest (0.19) at +0.45 eV.", "The remaining notes are on the crystal's structure and ground state.", "The magnetic order is undecided, since the lowest states are too close to rank with confidence. DFT often gives a metal weak moments that the real one lacks, so this one's may not be real."]}, "run_times": {"this_property": ["Our DFT code, r²SCAN single point with density of states, 2 runs (7 atoms, 3,971-point k-mesh for the density of states, spin-polarised): 26 s (2,025 k-points) and 38 s (600 k-points) on 16 vCPUs."]}}